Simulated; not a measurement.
{"formula": "Na2MnTe3", "space_group": "C2/m", "property": "Bader charges", "method": {"name": "r²SCAN+rVV10, with Bader's analysis of the density", "program": "our DFT code", "known_error": "In our tests on over 100 crystals, our DFT code's and VASP's mean charges of an element differed by 0.01 e in the median, and by about 0.3 e at most, in perchlorates, where our DFT code's match a calculation with all the electrons."}, "notes": ["Sites are numbered by element in the order of the structure's list, and are given only where an element's atoms differ by 0.05 e or more.", "A Bader charge is not an oxidation state: in a salt it's usually smaller, and in an alloy it also counts how the atoms share the space.", "Our own script averages the atoms' charges, and gives any maximum of the density on a bond between two like atoms of a non-metal or metalloid to those atoms.", "Electrons between the atoms, as in an electride, count as an atom's unless the density has a maximum there.", "The values leave out spin–orbit coupling.", "The remaining notes are on the crystal's structure and ground state.", "r²SCAN+rVV10 can give a metal moments that are too large, or that the real one lacks, and can choose the wrong order."], "structure": {"cell": {"a": 7.276, "b": 12.603, "c": 7.664, "beta": 108.79}, "sites": [["Na", "2a", 0, 0, 0], ["Na", "2d", 0, 0.5, 0.5], ["Na", "4g", 0, 0.3498, 0], ["Mn", "4h", 0, 0.1674, 0.5], ["Te", "4i", 0.1983, 0, 0.7111], ["Te", "8j", 0.2391, 0.189, 0.2899]], "relaxed_in": "r²SCAN+rVV10", "starting_structure": "a calculated one from the Alexandria database"}, "values": {"mean_charges_e": {"Na": 0.84, "Mn": 0.94, "Te": -0.87}, "charges_of_unlike_sites_e": {"Te1": -0.94, "Te2": -0.83}, "mean_basin_volumes_Å3": {"Na": 10.1, "Mn": 12.6, "Te": 44.5}}, "ground_state": {"method": "r²SCAN+rVV10", "program": "our DFT code", "energy_above_hull_meV_per_atom": 68, "magnetic_order": "ferromagnetic"}, "notes_on_the_results": {"notes": ["The remaining notes are on the crystal's structure and ground state.", "Spin–orbit coupling takes the ground state's density of states at the Fermi level from 0.21 to 0.27 per eV per atom."]}, "run_times": {"this_property": ["Our DFT code, r²SCAN+rVV10 single point with Bader charges (12 atoms, 294 k-points, spin-polarised): 77 s on 16 vCPUs (Intel Xeon)."]}}